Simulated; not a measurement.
{"fragment": "Ta(CH3)3(NH2)Cl2", "formula": "TaC3H11NCl2", "face": "ε-TaN(10-11)", "about": "Part of a network of reactions for the thermal atomic layer deposition of TaN on itself. The slab was cut from the crystal at rev-vdW-DF2's lattice (a = 5.210, c = 2.913 Å), and is 9.2 Å thick, with its lowest 58% of atoms held and N outermost. In rev-vdW-DF2 it had the lowest surface energy of 12 endings with the film's own formula, of 4 low-index faces that aren't polar, each in its smallest cell. In rev-vdW-DF2's tests of this slab with Cl, CO and an adatom, a finer k-mesh than the energies' moved an energy of adsorption by up to 0.02 eV (0.7%), a wider cell (where the site was the same) by 0.006 eV (0.3%), and more held layers by 0.03 eV (1.1%), where the percentages are of those energies' mean size. Vibrations are taken on a rigid slab, so by the reduced mass the stretch of a bond to one of its N, other than H's, can be a quarter or more too low. The film is taken to be this form of the crystal, though it may grow in another, or be amorphous.", "method": "Plane-wave PAW DFT. rev-vdW-DF2 made the structures and vibrations, from starts that learned potentials proposed, and r²SCAN+rVV10, optB88-vdW and RPBE are single points on those structures. optB88-vdW is close kin to rev-vdW-DF2, so their agreement shows little, and RPBE has no dispersion, so it binds large fragments too weakly. A star marks what is adsorbed. Each fragment is alone in its cell on a clean face, where a film that grows is crowded and rough. Energies are electronic, with no zero-point energy unless they say so. The slab is Ta48N48, with its lowest 56 atoms held, in a cell of 1.12 nm² by 27.5 Å, with a dipole correction. Its k-mesh is 2×2 shifted for structures and 3×3 shifted for energies, which are extrapolated from a Gaussian smearing of 0.2 eV. Each energy had a search for lower electronic states. rev-vdW-DF2's also tested for a magnet, and the other methods have spin only where it found one. Free molecules and solids were relaxed in rev-vdW-DF2 too, in cells and meshes of their own, and each method has one cutoff for them and the slab. Atoms count as bonded within 1.22 times the sum of their covalent radii plus 0.1 Å, and hollows of different stacking aren't told apart. Wavenumbers are with the slab held still, so by the reduced mass the stretch of a bond to one of its atoms is too low, by up to about half where that atom is much the lighter.", "search": "The learned potential PET-MAD relaxed 112 starts, which were made by docking it at random sites. It then tried 96 changes to the lowest. Another learned potential relaxed 144 more starts. DFT relaxed 5 of the proposed structures. Its state came from none of those searches' starts, but from a second search or a saddle's descent.", "known_errors": ["Against 9 binding energies of H, O and small molecules on Ru, Rh and Ir, derived from measurements, the mean absolute error was 0.33 eV (29% of the mean size) in rev-vdW-DF2, 0.49 (43%) in r²SCAN+rVV10, 0.33 (29%) in optB88-vdW and 0.29 (25%) in RPBE. In rev-vdW-DF2, all of them were too strong. RPBE's error is mostly that of NH₃ and two alkanes, which it binds too weakly or not at all. In rev-vdW-DF2, 7 differences between them of over 0.2 eV (0.61 on average) were 25% off, and 100% had the right sign. So rev-vdW-DF2 missed our pass mark (0.2 eV and 25%, with differences under 50% off and 85% right in sign). Trends between faces are barely tested. No measured case had a halogen, a precursor or a large ligand, or was on Mo or a compound.", "In all 26 whole reactions that were checked against tabulated enthalpies (of metal halides, carbonyls and RuO₄), all four methods put the way from the gaseous precursor to the film too far uphill, by a mean 1.6 to 1.9 eV a molecule (47% to 57% of the mean size). Their spread doesn't show this error, and how it's shared among the steps is unknown.", "A random 75 early fragments were searched again, about three times as hard and from another seed. In rev-vdW-DF2 that found a state over 0.1 eV lower (3% of a mean formation energy) in 6 of them, by at most 0.8 eV. The larger ones among them had had about 50 to 65 starts on PET-MAD, where later ones have 112."], "first_starts_that_became_something_else_on_PET-MAD": {"Ta(CH3)3(NH2)Cl* + Cl*": 35, "Ta(CH3)3(NH2)* + 2 Cl*": 18, "Ta(CH3)2(NH2)Cl* + CH3* + Cl*": 14, "Ta(CH3)2(NH2)Cl2* + CH3*": 9, "others": 23}, "formation_energy_eV": {"reaction": "Ta(solid) + 3 CH4(g) + 2 HCl(g) + NH3(g) → Ta(CH3)3(NH2)Cl2* + 3 H2(g)", "rev-vdW-DF2": -2.77, "r²SCAN+rVV10": -3.27, "optB88-vdW": -3.21, "RPBE": -0.15, "range": "3.12 eV, 133% of their mean size (0.50 eV without RPBE)", "signs": "agree"}, "in_rev-vdW-DF2": {"bonded": "Ta to 1 N and 3 Ta; C to 1 Ta; Cl to 1 Ta; N to 1 Ta", "bonds_to_the_slab_Å": {"Ta1–N(s)": [2.22], "Ta1–Ta(s)": [3.02, 3.26, 3.55], "C6–Ta(s)": [2.2], "Cl14–Ta(s)": [2.45], "N16–Ta(s)": [2.12]}, "own_bonds_Å": {"Ta1–C2": 2.26, "Ta1–C10": 2.23, "Ta1–Cl14": 2.67, "Ta1–Cl15": 2.42, "Ta1–N16": 2.4}, "bader_charge_e": -0.98, "bader_charges_e": {"Ta1": 2.03, "C2": -0.33, "C6": -0.54, "C10": -0.35, "Cl14": -0.59, "Cl15": -0.59, "N16": -1.25}, "work_function_eV": {"clean": 4.28, "with_it": 5.24}, "d_band_centre_of_the_bonded_atoms_when_clean_eV": 0.9, "largest_move_of_a_slab_atom_Å": 0.21, "wavenumbers_cm-1": "45 67 76 97 105 130 144 152 184 205 217 230 254 275 284 295 307 338 343 363 388 440 473 498 518 558 568 630 706 715 745 771 821 1123 1180 1187 1330 1345 1358 1389 1406 1415 1497 2823 2834 2891 2900 2911 2961 2976 2984 3031 3361 3435", "poses_and_their_eV_above_it_on_the_structures_mesh": [["Ta to 1 N and 3 Ta; C to 1 Ta; Cl to 1 Ta; N to 1 Ta", 0.0], ["Ta to 1 N and 4 Ta; C to 1 N and 1 Ta; H to 1 Ta; C to 1 Ta; Cl to 1 Ta; N to 1 Ta", 0.48]], "structure_Å": "Ta1 0.00 0.00 1.69; C2 1.46 -1.38 2.72; H3 1.01 -2.38 2.87; H4 1.74 -1.00 3.72; H5 2.38 -1.52 2.13; C6 -1.32 -2.52 1.70; H7 -1.12 -1.94 2.62; H8 -2.40 -2.75 1.73; H9 -0.73 -3.46 1.84; C10 1.88 1.17 1.99; H11 2.74 0.58 1.61; H12 2.04 1.30 3.07; H13 1.91 2.18 1.53; Cl14 -2.66 0.18 1.66; Cl15 -0.64 0.29 4.01; N16 -0.73 2.28 1.67; H17 -1.59 2.27 2.23; H18 -0.05 2.85 2.19; Ta(s) 0.44 0.26 -1.28; Ta(s) -0.83 -2.32 -0.44; Ta(s) -0.74 2.78 -0.40; N(s) 0.86 -1.27 0.09; Ta(s) -3.00 0.23 -0.76"}, "doubts": ["Some of these results are doubtful; see the notes after them."], "notes_on_the_results": {"doubts": ["It has a pose 0.47 eV lower in rev-vdW-DF2 that counts as broken, though its Ta–Cl distance is only 3.26 Å, so its energy depends on where a bond is taken to end.", "In DFT 3 of its 5 starts didn't stay whole, and the lowest of those became Ta(CH3)2(NH2)Cl* + CH3* + Cl*, so this minimum may be a high and short-lived one, whose energy is no guide to how strongly the face binds it."]}, "run_times": ["a search for a fragment's poses with the learned potential PET-MAD (114 atoms): 1,535 s on 16 vCPUs (AMD EPYC).", "relaxations with a learned potential, and not DFT (114 atoms): 50 s on one shared H100.", "rev-vdW-DF2 relaxation of a slab, 6 runs (96 to 114 atoms): 72 to 1,269 s each on 16 vCPUs (AMD EPYC).", "rev-vdW-DF2 single point on a slab, with a search for lower electronic states, 3 runs (96 to 114 atoms): 88 to 697 s each on 16 vCPUs (AMD EPYC, Intel Xeon).", "r²SCAN+rVV10 single point on a slab, with a search for lower electronic states, 2 runs (96 to 114 atoms): 280 to 468 s each on 16 vCPUs (AMD EPYC).", "optB88-vdW single point on a slab, with a search for lower electronic states, 2 runs (96 to 114 atoms): 127 to 416 s each on 16 vCPUs (Intel Xeon).", "RPBE single point on a slab, with a search for lower electronic states, 2 runs (96 to 114 atoms): 103 to 154 s each on 16 vCPUs (Intel Xeon).", "rev-vdW-DF2 force constants of an adsorbate by finite differences in the DFT code, 3 runs (114 atoms): 1,095 to 2,740 s each on 16 vCPUs (AMD EPYC, Intel Xeon)."]}